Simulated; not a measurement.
{"formula": "PbHBrF2", "space_group": "P2_1/m", "property": "band gap", "method": {"name": "HSE06, without phonons or spin–orbit coupling, but for the values that name the coupling", "program": "dft", "known_error": "In our tests on ten halides of Tl or Pb, HSE06 without spin–orbit coupling missed the measured gap by 0.3 eV on average, either way."}, "notes": ["HSE06's band edges were sought on its k-mesh, at points where the ground state's bands lie at or near their edges, and where its own levels pointed to a narrower gap. So a place that symmetry doesn't fix is usually taken from those bands, and is only rough.", "The change that spin–orbit coupling makes to the gap is from HSE06 made self-consistent with it.", "In our tests on five halides of Tl or Pb, HSE06's gap with the coupling was 0.4 to 1.0 eV narrower than the measured one.", "Coordinates of k are in the reciprocal axes of the conventional cell."], "structure": {"cell": {"a": 5.435, "b": 4.278, "c": 7.426, "beta": 103.85}, "sites": [["Pb", "2e", 0.1455, 0.25, 0.2394], ["H", "2e", 0.3832, 0.25, 0.8816], ["Br", "2e", 0.7262, 0.25, 0.4374], ["F", "2e", 0.1125, 0.25, 0.8886], ["F", "2e", 0.5659, 0.25, 0.8885]], "relaxed_in": "r²SCAN", "starting_structure": "a calculated one from the Alexandria database"}, "values": {"band_gap_eV": 4.28, "gap_type": "indirect", "valence_top_at": "near k = (0.42, 0.33, −0.62)", "conduction_bottom_at": "zone-boundary point k = (0, 0, 0.5)", "least_direct_gap_eV": 4.47, "least_direct_gap_at": "zone-boundary point k = (0, 0, 0.5)", "band_gap_with_spin_orbit_eV": 3.8, "least_direct_gap_with_spin_orbit_eV": 3.87}, "ground_state": {"method": "r²SCAN", "program": "dft", "energy_above_hull_meV_per_atom": 19, "band_gap_eV": 3.7, "band_gap_with_spin_orbit_eV": 3.22, "magnetic_order": "none"}, "run_times": {"this_property": ["HSE06 single point with band energies, 2 runs (10 atoms): 12 s (36 k-points, bands at 6 k-points) and 15 s (24 k-points, bands at 2 k-points) on 16 vCPUs (Intel Xeon).", "HSE06+SOC single point with band energies (10 atoms, 24 k-points, bands at 2 k-points): 64 s on 16 vCPUs (Intel Xeon).", "Together these used 24 vCPU-minutes."]}}